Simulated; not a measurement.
{"formula": "NaPH2", "space_group": "C2/c", "property": "electric field gradients and quadrupole couplings", "method": {"name": "r²SCAN", "program": "dft", "known_error": "In our tests on 74 crystals, 83 quadrupole couplings of various elements lay typically 10% from the measured ones, and within 25% four times in five, though small ones can be far off."}, "notes": ["The gradients are for atoms at rest. Vzz is the tensor's principal value of largest size. A coupling is the size of eQVzz/h, for the isotope's tabulated quadrupole moment Q (Stone, IAEA, INDC(NDS)-0833, 2021).", "Our tests had no ²H.", "The remaining notes are on the crystal's structure and ground state.", "The gap in r²SCAN is typically 20 to 30% too narrow, by our tests."], "caution": "Some of these results are doubtful; see the notes after them.", "values": {"sites": {"Na": {"Vzz_1e21_V_per_m2": -0.61, "asymmetry": 1.0, "isotope": "23Na", "quadrupole_coupling_size_MHz": 1.52, "highest_NQR_line_MHz": 0.88}, "P": {"Vzz_1e21_V_per_m2": -11.5, "asymmetry": 0.82}, "H": {"Vzz_1e21_V_per_m2": 1.72, "asymmetry": 0.17, "isotope": "2H", "quadrupole_coupling_size_MHz": 0.119, "highest_NQR_line_MHz": 0.094}}}, "structure": {"cell": {"a": 6.234, "b": 6.564, "c": 6.062, "beta": 104.61}, "sites": [["Na", "4e", 0, 0.2114, 0.25], ["P", "4e", 0, 0.7494, 0.25], ["H", "8f", 0.1415, 0.4006, 0.8823]], "relaxed_in": "r²SCAN", "starting_structure": "a calculated one from the Alexandria database"}, "ground_state": {"method": "r²SCAN", "program": "dft", "energy_above_hull_meV_per_atom": 0, "magnetic_order": "none"}, "notes_on_the_results": {"notes": ["Where the asymmetry is near 1, Vzz's sign and axis say little."]}, "run_times": {"this_property": ["r²SCAN single point with electric field gradients (8 atoms, 320 k-points): 8 s on 4 vCPUs (Intel Xeon)."]}}